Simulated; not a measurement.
{"formula": "WF5", "space_group": "C2/c", "property": "relaxed structure and formation energy", "method": {"name": "r²SCAN+U+rVV10 (U = 3 eV on W)", "program": "dft", "known_error": "On oxides and halides with a U in our tests, it missed measured formation enthalpies by 0.03 eV per atom and volumes by 2% on average; but in 131 F-rich crystals, r²SCAN+rVV10, mostly without a U, made every volume smaller than the measured one, by 6% on average. Its competing phases and elements may have used any of our builds. Put on one zero, their energies agreed within 0.13 meV per atom in nine of ten, but about one magnetic run in fifty ended in another state."}, "notes": ["The values with spin–orbit coupling rest on a further run, with no atom moved and the spins started along c. All the others leave it out.", "The hull is built from a list of measured and predicted phases of these elements, in the same method. Most of those were relaxed by a learned potential and then loosely by DFT, which in a few left the potential's cell as it was.", "The energies of the metals with a U, and of O₂, F₂ and Cl₂, each have a shift that is fitted to measured formation enthalpies.", "In our tests on fluorides of Cr and Co, the method favoured the metal's higher valence by about 0.2 eV per metal atom, which bears on the energy above the hull.", "A label such as F1 counts that element's sites, in the structure's order.", "The formation energy is relative to W's fitted energy and F₂'s fitted energy.", "The formation energy isn't corrected for spin–orbit coupling.", "The magnetic orders were compared without spin–orbit coupling, which is strong on W, and can change which is lowest.", "r²SCAN+U+rVV10 can choose the wrong magnetic order, or give one to a crystal that really has none.", "A U can give moments to a compound with one d electron that really has none, as it does the metal SrVO₃, and VO₂, whose ions really pair."], "caution": "Some of these results are doubtful; see the notes after them.", "structure": {"cell": {"a": 5.239, "b": 9.047, "c": 7.238, "beta": 107.24}, "sites": [["W", "4c", 0.25, 0.25, 0], ["F", "4e", 0, 0.6734, 0.25], ["F", "8f", 0.0372, 0.1548, 0.4503], ["F", "8f", 0.178, 0.4076, 0.1415]], "relaxed_in": "r²SCAN+U+rVV10 (U = 3 eV on W)", "before_relaxation": {"source": "a calculated one from the Materials Project", "space_group": "P2_1/c", "cell": {"a": 5.089, "b": 9.765, "c": 7.81, "beta": 113.38}, "sites": [["W", "4e", 0.1229, 0.2472, 0.4008], ["F", "4e", 0.0859, 0.5885, 0.1922], ["F", "4e", 0.1173, 0.2029, 0.6519], ["F", "4e", 0.2248, 0.6572, 0.6582], ["F", "4e", 0.3367, 0.102, 0.018], ["F", "4e", 0.4673, 0.151, 0.4508]]}}, "values": {"formation_energy_eV_per_atom": -2.671, "energy_above_hull_meV_per_atom": 66, "band_gap_eV": 1.74, "gap_is_direct": false, "least_direct_gap_eV": 1.81, "density_g_per_cm3": 5.65, "volume_Å3_per_atom": 13.65, "magnetic_order": "ferromagnetic", "kind_of_order_is_decided_in_this_method": false, "net_moment_μB_per_formula_unit": 1.0, "band_gap_with_spin_orbit_eV": 1.74, "dimensions_of_bonding": 1, "is_polar": false, "nearest_neighbours_Å": {"W–F": 1.86}, "neighbours": {"W": "6 F (4 at 1.86 and 2 at 2.02 Å) [WF₆ octahedron, angles 87 to 93°]", "F1": "2 W at 2.02 Å (140° apart)", "F2": "1 W at 1.86 Å", "F3": "1 W at 1.86 Å"}, "shortest_distances_of_other_pairs_Å": {"W–W": 3.79}, "lowest_mixture_of_other_formulas": [{"formula": "WF6", "space_group": "Pnma", "share_of_atoms": 0.778, "formation_energy_eV_per_atom": -2.804, "structure_is_from": "the Materials Project"}, {"formula": "WF3", "space_group": "R-3c", "share_of_atoms": 0.222, "formation_energy_eV_per_atom": -2.501, "structure_is_from": "our own calculations"}], "energy_above_that_mixture_meV_per_atom": 66}, "measured": ["Measured on WF5 (C2/m): formation enthalpy -1457 kJ/mol (alkaline hydrolysis calorimetry).", "Measured on WF5 (C2/m): formation enthalpy -1457 kJ/mol, or -2.517 eV/atom (alkaline hydrolysis calorimetry)."], "notes_on_the_results": {"notes": ["DFT reaches this structure both by itself and after a learned potential has taken the relaxation's first steps. No distortion of lower symmetry was looked for, except any that an order of spins or orbitals brings, so the crystal may be unstable against one.", "The crystal's relaxation began in space group P2_1/c with 24 atoms in the primitive cell, and ended within 0.03 Å of the higher symmetry of space group C2/c.", "Through its 6 F, W shares corners with 2 W (W–F–W 140°).", "The strongest bonds, judged by their lengths, form chains, and the shortest contact between those is F–F at 2.74 Å.", "Another structure of this formula, one built by analogy with a form of MoF₅, in space group C2/m, lies 62 meV per atom below the crystal. That structure has a formation energy of −2.733 eV per atom and 13.4 Å³ per atom, and is listed with 24 atoms in its primitive cell. On its own mesh of k-points, that structure's gap is 2.2 eV in r²SCAN+U+rVV10 (a full calculation may find another magnetic order, and a gap that differs by about 1 eV).", "The magnetic order is undecided, since the lowest states are too close to rank with confidence.", "Occupations of the d shells' natural orbitals, out of 1 for each spin, with U = 3 eV on W: W, majority 0.97, 0.34, 0.30, 0.26, 0.25 and minority 0.33, 0.27, 0.25, 0.23, 0.18.", "The electrons with a U may settle in several states, and this is the lowest that a search found in this cell.", "The band gap is indirect, from a point near k = (0.52, 0, 0.19) to Γ. Both edges of the gap belong to the majority spin. The least direct gap within one spin lies at a point near k = (0.56, 0.06, −0.61). Here k is in the reciprocal axes of the conventional cell.", "The gap in r²SCAN+U+rVV10 may be too narrow, but a U on Mo or W can also open a gap in a crystal that is really a metal."]}, "run_times": {"relaxation_and_ground_state": ["The learned potential PET-MAD, first guess at the structure, which DFT may not use (24 atoms): 15 s on 4 vCPUs (AMD EPYC).", "r²SCAN+U+rVV10 single point, 30 runs (spin-polarised): from 8 s (24 atoms, 36 k-points) to 41 s (48 atoms, 48 k-points, light settings) on 16 vCPUs, summing to 8.7 min.", "r²SCAN+U+rVV10 single point, 3 runs (24 atoms, light settings): from 11 s (36 k-points) to 17 s (20 k-points, spin-polarised) on 4 vCPUs (AMD EPYC), summing to 41 s.", "r²SCAN+U+rVV10 search for the lowest filling of the orbitals, 3 runs (24 atoms, spin-polarised, light settings): from 26 s (12 k-points) to 5.0 min (6 k-points) on 4 vCPUs (AMD EPYC), summing to 10 min.", "r²SCAN+U+rVV10 relaxation, 15 runs (spin-polarised): from 15 s (24 atoms, 20 k-points, 2 steps) to 62 s (24 atoms, 36 k-points, 8 steps) on 16 vCPUs (AMD EPYC), summing to 9.4 min.", "r²SCAN+U+rVV10 single point with band energies, 2 runs (12 atoms, 245 k-points, spin-polarised): 11 s (bands at 30 k-points) and 15 s (bands at 128 k-points) on 16 vCPUs (AMD EPYC).", "r²SCAN+U+rVV10 single point with band energies (12 atoms, 45 k-points, bands at 18 k-points, spin-polarised): 12 s on 4 vCPUs (AMD EPYC).", "r²SCAN+U+rVV10+SOC single point with band energies (12 atoms, 45 k-points, bands at 18 k-points): 42 s on 16 vCPUs (AMD EPYC).", "Together these used 5.9 vCPU-hours."]}}